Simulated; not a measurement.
{"formula": "CuGaO2", "space_group": "P6_3/mmc", "property": "electric field gradients and quadrupole couplings", "method": {"name": "r²SCAN", "program": "dft", "known_error": "In our tests on 74 crystals, 83 quadrupole couplings of various elements lay typically 10% from the measured ones, and within 25% four times in five, though small ones can be far off."}, "notes": ["The gradients are for atoms at rest. Vzz is the tensor's principal value of largest size. A coupling is the size of eQVzz/h, for the isotope's tabulated quadrupole moment Q (Stone, IAEA, INDC(NDS)-0833, 2021).", "The remaining notes are on the crystal's structure and ground state.", "r²SCAN puts Cu's and Ag's filled d levels too high, so such a compound's gap is typically 0.8 to 1.5 eV too narrow, and can close."], "structure": {"cell": {"a": 2.966, "c": 11.432}, "sites": [["Cu", "2c", "1/3", "2/3", 0.25], ["Ga", "2a", 0, 0, 0], ["O", "4f", "1/3", "2/3", 0.0882]], "relaxed_in": "r²SCAN", "starting_structure": "a calculated one from the Alexandria database"}, "values": {"sites": {"Cu": {"Vzz_1e21_V_per_m2": -7.85, "asymmetry": 0.0, "Vzz_axis": "along c (towards a neighbouring O)", "isotope": "63Cu", "quadrupole_coupling_size_MHz": 41.7, "highest_NQR_line_MHz": 20.9}, "Ga": {"Vzz_1e21_V_per_m2": 2.92, "asymmetry": 0.0, "isotope": "69Ga", "quadrupole_coupling_size_MHz": 12.1, "highest_NQR_line_MHz": 6.05}, "O": {"Vzz_1e21_V_per_m2": 2.01, "asymmetry": 0.0, "isotope": "17O", "quadrupole_coupling_size_MHz": 1.24, "highest_NQR_line_MHz": 0.373}}}, "ground_state": {"method": "r²SCAN", "program": "dft", "energy_above_hull_meV_per_atom": 0, "magnetic_order": "none"}, "notes_on_the_results": {"notes": ["By Löwdin's projections, Cu's d orbitals hold 9.67 electrons, and dxy + dx²−y² − (dxz + dyz)/2 − dz² is +0.29, with z along the axis of Vzz. These counts move charge from anions to cations, so they compare only between sites with like neighbours, and to about 0.03 electron. A positive imbalance makes Vzz more positive, but uneven p orbitals, which aren't counted, often outweigh it."]}, "run_times": {"this_property": ["r²SCAN single point with electric field gradients (8 atoms, 676 k-points): 5 s on 4 vCPUs (AMD EPYC).", "r²SCAN single point (8 atoms, 676 k-points): 9 s on 4 vCPUs (AMD EPYC).", "Together these used 56 vCPU-seconds."]}}